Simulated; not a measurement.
{"formula": "CsSrDyCl6", "space_group": "P312", "property": "refractive index and optical absorption", "method": {"name": "r²SCAN+rVV10 by independent particles, moved to HSE06's gap, without excitons, local fields, phonons or spin–orbit coupling", "program": "our DFT code", "known_error": "We have no test with 4f electrons held in the core, and in our tests on 54 other crystals with direct gaps over 1.2 eV, it missed the refractive index measured below the gap by 3% on average."}, "notes": ["The 4f electrons of Dy are held in the core, so every transition from or to them is missing, and the real crystal can absorb light below these onsets.", "The onsets rest on HSE06's gap, which is too narrow in such halides, and leave out excitons, which lower a real edge and so take back part of that error. In our tests on five, that gap lay from 1.5 eV under the measured edge of absorption to 0.3 above it.", "The remaining notes are on the crystal's structure and ground state.", "Dy is calculated as trivalent, with its 4f electrons held in the core, so their moment and levels are left out. Its PAW file is pslibrary's, regenerated with an added f projector that was set by agreement with VASP.", "The gap in r²SCAN+rVV10 is usually too narrow, but the 4f levels that are left out, above all Pr's and Tb's, can really lie inside a wide gap, and make the real one narrower still."], "values": {"refractive_index_at_long_wavelengths": 1.6, "electronic_permittivity": 2.55, "refractive_index_at_589_nm": 1.62, "refractive_index_at_589_nm_by_polarisation": {"across c": 1.62, "along c": 1.61}, "birefringence_at_long_wavelengths": 0.009, "birefringence_at_589_nm": 0.009, "abbe_number": 45, "onset_of_direct_absorption_at_1_per_μm_eV": 7.05, "onset_above_band_gap_eV": 0.05, "onset_of_direct_absorption_at_10_per_μm_eV": 7.16, "direct_absorption_at_589_nm_per_μm": 0, "efficiency_of_an_ideal_solar_cell_0.5_μm_thick_by_direct_absorption_percent": 0.0}, "structure": {"cell": {"a": 7.33, "c": 7.059}, "sites": [["Cs", "1a", 0, 0, 0], ["Sr", "1d", "1/3", "2/3", 0.5], ["Dy", "1f", "2/3", "1/3", 0.5], ["Cl", "6l", 0.3932, 0.0243, 0.718]], "relaxed_in": "r²SCAN+rVV10", "starting_structure": "a calculated one from the Alexandria database"}, "ground_state": {"method": "r²SCAN+rVV10", "program": "our DFT code", "energy_above_hull_meV_per_atom": 64, "magnetic_order_without_4f_moments": "none"}, "notes_on_the_results": {"notes": ["Every transition is moved up by 0.89 eV, which makes the least direct gap 7.02 eV, as in HSE06. The band gap in HSE06 is 6.99 eV, and without phonons nothing is absorbed between the two.", "The transition across r²SCAN+rVV10's least direct gap, at M, is weak: its Kane energy 2|p|²/m is 0.02 eV, as a mean over polarisations (0.01 across c and 0.05 along c). The first transition at that point whose mean Kane energy is 1 eV or more lies 0.23 eV higher.", "The polarisations' onsets lie close together: their spread, from where one reaches 1 per μm to where all do, is 0.04 eV.", "Up to 14 eV, the mean ε₂, smoothed by 0.1 eV, has peaks of 5.0 at 7.5 eV, 3.4 at 9.5 eV and 2.2 at 12.8 eV."]}, "run_times": {"this_property": ["Our DFT code, HSE06 single point with band energies (9 atoms, 3×3×3 k-mesh, bands at 5 k-points): 79 s on 16 vCPUs (Intel Xeon).", "Our DFT code, r²SCAN+rVV10 single point with independent-particle optics (9 atoms, 4×4×4 k-mesh, 107 bands, k·p interpolation between the k-points): 70 s on 4 vCPUs (Intel Xeon).", "Our DFT code, r²SCAN+rVV10 single point with independent-particle optics (9 atoms, 4×4×4 k-mesh, 1 k-point for the optics, 44 empty bands): 49 s on 4 vCPUs (Intel Xeon).", "Together these used 29 vCPU-minutes."]}}